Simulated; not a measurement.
{"formula": "Ca3Ni3PdO8", "space_group": "R-3m", "property": "orbital make-up of the electronic states", "method": {"name": "r²SCAN+U (U = 2.4 eV on Ni), with Löwdin's projections of the states", "program": "our DFT code", "known_error": "In our tests on eleven compounds of Cr to Ni, VASP's U, which acts on other orbitals than our DFT code's, gave the d states 1 to 9 points more of the valence edge, in one made the lowest empty state another band's, and moved the d states' centre up by up to 0.4 eV and the anion's p down by up to 0.6 in the five where those were compared, while another choice of orbitals often changes a share by 10 to 60% of itself."}, "notes": ["Our DFT code projects the states on free atoms' orbitals, made orthogonal by Löwdin's method, and our own script averages over energy, so counts and shares are approximate.", "A shell's centre is the mean energy of the middle 80% of its filled states, over all its element's atoms, and its marks are the means around their 10% and 90% points. Its count includes its share of the bonds, so a formally empty shell has one too.", "What a shell has below the lowest energy that is counted, as in the 2s bands of N, O and F, is left out, so its count can be short.", "Energies are from the valence-band top, and states are counted down to −12 eV. A shell may have gaps between its marks, so its centre is a mean and needn't be a level. Weight in a distant band can pull a mark far out, and the centre too.", "The U lowers the filled states of the shell that it acts on and raises the empty ones, so these figures depend on its size.", "The shares of the highest filled and the lowest empty state are means over any states that are degenerate with them. Those within 0.3 eV can differ, since a flatter band nearby can outweigh that state.", "The rest of the states lies in shells that aren't named, such as most elements' outer s, or in no orbital, as between the atoms. Most metals' empty p shells aren't projected on, so their neighbours' counts and shares take in part of that weight.", "The empty d shell of Ca is projected on for the shares, and not for the counts.", "The d shell of Ca is wide enough to take in part of the neighbours' states, so its weight in the filled states can be too high.", "The remaining notes are on the crystal's structure and ground state.", "In our tests on oxides of divalent Mn or Ni, the gap in r²SCAN with a U was mostly too narrow, by up to 1.8 eV.", "r²SCAN+U can choose the wrong magnetic order, or give one to a crystal that really has none."], "values": {"filled_shells": {"Ni 3d": {"electrons_per_atom": 8.2, "centre_eV": -2.68, "lower_mark_eV": -5.0, "upper_mark_eV": -0.9}, "Pd 4d": {"electrons_per_atom": 7.9, "centre_eV": -3.8, "lower_mark_eV": -5.5, "upper_mark_eV": -0.8}, "O 2p": {"electrons_per_atom": 5.2, "centre_eV": -2.61, "lower_mark_eV": -5.1, "upper_mark_eV": -0.7}}, "shares_within_0.3_eV_of_the_valence_band_top_percent": {"O 2p": 68, "Ni 3d": 17, "Pd 4d": 11, "Ca 3d": 2, "the rest": 3}, "shares_within_0.3_eV_of_the_conduction_band_bottom_percent": {"O 2p": 45, "Pd 4d": 42, "Ca 3d": 4, "Ni 3d": 1, "the rest": 9}, "shares_of_the_highest_filled_state_percent": {"O 2p": 69, "Ni 3d": 16, "Pd 4d": 11, "Ca 3d": 3, "the rest": 2}, "shares_of_the_lowest_empty_state_percent": {"Pd 4d": 43, "O 2p": 41, "Ca 3d": 5, "Ni 3d": 1, "the rest": 10}}, "structure": {"cell": {"a": 6.257, "c": 15.488}, "sites": [["Ca", "9d", 0.5, 0, 0.5], ["Ni", "9e", 0.5, 0, 0], ["Pd", "3a", 0, 0, 0], ["O", "6c", 0, 0, 0.2584], ["O", "18h", 0.1598, 0.8402, 0.0687]], "relaxed_in": "r²SCAN+U (U = 2.4 eV on Ni)", "starting_structure": "a calculated one from the Alexandria database"}, "ground_state": {"method": "r²SCAN+U", "program": "our DFT code", "energy_above_hull_meV_per_atom": 40, "magnetic_order": "antiferromagnetic"}, "run_times": {"this_property": ["Our DFT code, r²SCAN+U single point with density of states, 2 runs (30 atoms, 5×5×5 k-mesh, 11×11×11 k-mesh for the density of states, spin-polarised): 72 s to 2.5 min each on 16 vCPUs (AMD EPYC).", "Of these, the runs added for the analysis of the shells (methods run: r²SCAN+U) used 19 vCPU-minutes.", "Of these, the runs added for the analysis of the band edges (methods run: r²SCAN+U) used 41 vCPU-minutes.", "A calculation may also rest on runs that weren't added for it."]}}